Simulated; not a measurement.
{"subject": "A step of wet etching: the Si–O bond of Si(CH₃)₃–OSiH₃, attacked in water by H₂SO₄, with 3 further water molecules", "context": "The cluster is a free molecule that stands for one site of a low-k organosilicate, with no lattice to hold it. The etchant is met in hot sulfuric acid. Clusters and etchants are crossed systematically, so this needn't be a workable etch, and one step's rate isn't a film's etch rate.", "cluster_smiles": "C[Si:1](C)(C)[O:2][SiH3]", "etchant_smiles": "[OH:3]S(O)(=O)=O", "numbered_atoms": "1 is the centre, 2 leaves it, and 3 or an atom like it attacks. Protons on N, O, S and halogens are free to move, so the names are of the starting forms.", "total_charge": 0, "method": {"search": "A learned potential (OrbMol-v2), with a correction for the solvent that we fitted to DFT, searched at random for the complexes, intermediates and saddles, with protons passing directly or by way of the other molecules. It kept only paths on which the named etchant breaks the named bond, though a water may bind the centre too, and which leave the cluster's other bonds whole. So an attack by another of the molecules, on another bond or on a capping group may be faster. Most of that search ran on a quicker network that we taught to copy the potential, which then refined the lowest. All structures are closed shells, so no path by way of radicals, or of the solid's own electrons and holes, was searched.", "structures_and_vibrations": "B3LYP-D4 in PySCF, in a C-PCM continuum of water with SMD's radii (but at least 2 Å for metals), then converged the lowest candidates, followed each saddle downhill to both its ends by relaxations in short steps, and gave the vibrations, by differences of its forces. Its basis is def2-SVP on H to F, and def2-TZVP on heavier atoms without the main groups' f functions, with diffuse functions on N, chalcogens and halogens. Every structure, vibration and energy here is from DFT or beyond. ", "energies": "Final energies are single points by PySCF, in the def2-TZVPD basis with density fitting, in SMD's continuum of water at 25 °C, with SMD18's radii for Br and I and at least 2 Å for each metal. Elements past Kr have def2's scalar-relativistic core potentials, and there is no other relativity, no spin–orbit coupling and no counterpoise correction. The second continuum is C-PCM, with 1.2 times the van der Waals radii (1.32 Å for H, and at least 2.4 Å for metals) and no surface tensions. The values in a vacuum are on the same structures. There most ions with two or more negative charges don't bind their last electrons, which only the basis holds in. CCSD(T) is a composite estimate of its basis limit in a vacuum, with ωB97M-V's solvation energy added: Hartree–Fock in quadruple zeta, MP2's correlation extrapolated from triple and quadruple zeta (both by PySCF), and Psi4's DLPNO-CCSD(T) less its local MP2 in triple zeta, with its normal cut-offs, but for a tight one on pairs and looser ones on triples. The bases are jun-cc-pV(n+d)Z for H, B to F and Al to Cl, cc-pwCVnZ for the d block, and aug-cc-pwCVnZ less its highest diffuse shell for the heavier p block, with core potentials from Cu on. The d block's outer cores and the heavier p block's d shells are correlated, and other cores are frozen. On 14 small reactions of ours, the local approximation was 0.014 eV (0.6% of their mean size) from canonical CCSD(T) on average, and at most 0.04 eV (3%), and bound every complex a little too weakly.", "charges_and_bond_orders": "Charges, Wiberg's bond orders (both in intrinsic atomic orbitals) and frontier levels are ωB97M-V's in SMD. Atoms are numbered by their lines in that point's own structure, and angles are in degrees.", "free_energies": "A free energy adds to each method's energy the zero-point and thermal terms of a rigid rotor and harmonic oscillator, with Grimme's free-rotor entropy for soft modes, at 1 mol/L. Each state is the lowest arrangement that was found for it, with no symmetry number or entropy of conformers, so values are for one bond. Changes of conformer and of hydrogen bonds, the moves of protons away from an intermediate's centre or within the reactants' and products' complexes, and a metal's uptake of water are all taken to be fast.", "barriers_and_rates": "The barrier is the largest rise in free energy along the path, from the separate reactants, their complex, or any intermediate that is reached before that rise's top. B3LYP-D4, with estimated thermal terms, judges which minima off the path are so reached. But where such a minimum seemed deep enough to raise the barrier, and its way in lay within about 30 kJ/mol of that top, ωB97M-V at 25 °C settles it for all methods. Every method's barrier is along the path that is lowest by ωB97M-V, which needn't be its own lowest. Rates are Eyring's, with no tunnelling or recrossing. The continuum is that of pure water at 25 °C at every temperature, which is a rough stand-in for a hot or concentrated bath, and its own entropy is counted in the energy. Bringing molecules together costs a gas's entropy here, so a barrier from the separate reactants probably grows too fast with temperature, by roughly 15 kJ/mol in 100 K, and these rates give no reliable activation energy."}, "known_errors": "These calculations missed their check against measurements, in every method. On 31 measured rates of molecules in water, ωB97M-V's barriers are 13 kJ/mol (17%) off on average, which is over a hundredfold in rate. It orders 49 of 53 clearly different pairs of molecules' rates rightly, but its differences are about as far off as the measured ones are large. Against 19 etch rates of Si, Ge and their compounds, each taken as one site's barrier, it's 27 kJ/mol (30%) off, and orders only 16 of 21 clear pairs rightly, so it doesn't predict selectivities. Its 22 activation energies are 30 kJ/mol (51%) too low on average. No molecule tested an oxidation, fluoride's attack on Si, or any bond of Si or Ge but Si–O, and nothing tested HfO₂, ZrO₂, a low-k film or any III–V compound but AlN. For Si–O bonds, ωB97M-V's barriers are 13 kJ/mol (19%) too high on average for four methylsiloxanes with H₃O⁺ and OH⁻, but 30 (30%) too low against six etch rates of silica. In our own tests, three new searches in place of the one, with an earlier and less thorough way of following them up, moved 102 barriers by 4 kJ/mol (6%) on average, 13 of them by over 10, and by at most 26. Converging and vibrating the structures again in a triple-zeta basis on every atom moved 21 smaller cases' barriers by 1.2 kJ/mol (1.4%) on average, and by at most 4. The forces leave out the grid's response. Adding it, on a finer grid, moved 34 structures' free energies by 0.3 kJ/mol on average (0.4% of a typical barrier), and by at most 3.", "separate_reactants": {"about": "The zero of every level is the cluster alone at 1 mol/L, and the etchant together with its waters at 1 mol/L, each in the continuum. That leaves out the coming together of HSO₄⁻ and H₃O⁺ from a dilute bath, whose free energy is +21 kJ/mol by ωB97M-V at 1 mol/L, from three waters round each.", "cluster": {"centre": "Si2", "centre's_charge": 1.59, "centre's_neighbours": [{"atoms": "Si2–O5", "group": "O(Si), which leaves", "length_ang": 1.673, "bond_order": 0.7, "charge": -1.01, "hydrogen_bonds_accepted": 0}, {"atoms": "Si2–C1", "group": "CH₃", "length_ang": 1.865, "bond_order": 0.82, "charge": -0.92, "angle_from_the_leaving_atom": 108}, {"atoms": "Si2–C3", "group": "CH₃", "length_ang": 1.862, "bond_order": 0.84, "charge": -0.91, "angle_from_the_leaving_atom": 107}, {"atoms": "Si2–C4", "group": "CH₃", "length_ang": 1.865, "bond_order": 0.82, "charge": -0.92, "angle_from_the_leaving_atom": 108}], "highest_filled_eV": -10.222, "lowest_empty_eV": 1.002}, "etchant_with_its_waters": {"molecules": "HSO₄⁻ + H₃O⁺ + 2 H₂O", "highest_filled_eV": -10.471, "imaginary_modes_counted_as_real_per_cm": ["7i"]}}, "mechanism": "direct: no adduct of the new group was found to lie on the path", "lowest_path_found": [{"point": "the reactants' complex", "molecules": "Si₂C₃H₁₂O + HSO₄⁻ + H₃O⁺ + 2 H₂O", "free_energy_at_25_C_kJ_per_mol": {"ωB97M-V": 22.7, "PBE0-D3(BJ)": 20.2, "r²SCAN-D4": 23.5, "LC-ωPBE-D3(BJ)": 20.6, "ωB97M-V in C-PCM": 27.1}, "energy_without_thermal_terms_by_ωB97M-V_kJ_per_mol": -41.6, "centre": "Si2", "centre's_charge": 1.57, "centre's_neighbours": [{"atoms": "Si2–O5", "group": "O(Si), which leaves", "length_ang": 1.699, "bond_order": 0.66, "charge": -0.98, "hydrogen_bonds_accepted": 1}, {"atoms": "Si2–C1", "group": "CH₃", "length_ang": 1.862, "bond_order": 0.84, "charge": -0.91, "angle_from_the_leaving_atom": 107}, {"atoms": "Si2–C3", "group": "CH₃", "length_ang": 1.858, "bond_order": 0.85, "charge": -0.9, "angle_from_the_leaving_atom": 106}, {"atoms": "Si2–C4", "group": "CH₃", "length_ang": 1.862, "bond_order": 0.84, "charge": -0.91, "angle_from_the_leaving_atom": 108}]}, {"point": "saddle 1", "what": "Between the two ends of its descents, Si2–O11 forms, Si2–O5 breaks, H27 moves from O7 to O14 and H32 moves from O13 to O5.", "unstable_mode_per_cm": "106i", "that_mode_mostly_changes": ["Si2–O11", "Si2–O5"], "free_energy_at_25_C_kJ_per_mol": {"ωB97M-V": 88.1, "PBE0-D3(BJ)": 98.7, "r²SCAN-D4": 100.4, "LC-ωPBE-D3(BJ)": 92.8, "ωB97M-V in C-PCM": 85.3}, "energy_without_thermal_terms_by_ωB97M-V_kJ_per_mol": 32.1, "centre": "Si2", "centre's_charge": 1.49, "centre's_neighbours": [{"atoms": "Si2–O5", "group": "OH(Si), which leaves", "length_ang": 1.996, "bond_order": 0.35, "charge": -0.84, "hydrogen_bonds_accepted": 0}, {"atoms": "Si2–C1", "group": "CH₃", "length_ang": 1.866, "bond_order": 0.88, "charge": -0.88, "angle_from_the_leaving_atom": 90}, {"atoms": "Si2–C3", "group": "CH₃", "length_ang": 1.869, "bond_order": 0.87, "charge": -0.88, "angle_from_the_leaving_atom": 92}, {"atoms": "Si2–C4", "group": "CH₃", "length_ang": 1.867, "bond_order": 0.87, "charge": -0.88, "angle_from_the_leaving_atom": 93}, {"atoms": "Si2–O11", "group": "O(S)", "length_ang": 2.145, "bond_order": 0.28, "charge": -0.94, "hydrogen_bonds_accepted": 1, "angle_from_the_leaving_atom": 178}], "other_changing_bonds": [{"atoms": "O5–H32", "length_ang": 1.026, "bond_order": 0.65}, {"atoms": "O7–H27", "length_ang": 1.029, "bond_order": 0.65}, {"atoms": "O13–H32", "length_ang": 1.541, "bond_order": 0.18}, {"atoms": "O14–H27", "length_ang": 1.548, "bond_order": 0.18}], "other_imaginary_modes_counted_as_real_per_cm": ["44i"]}, {"point": "the products' complex", "molecules": "SiC₃H₉SO₄⁻ + SiH₄O + H₃O⁺ + 2 H₂O", "free_energy_at_25_C_kJ_per_mol": {"ωB97M-V": 25.7, "PBE0-D3(BJ)": 22.1, "r²SCAN-D4": 26.3, "LC-ωPBE-D3(BJ)": 22.8, "ωB97M-V in C-PCM": 26.5}, "energy_without_thermal_terms_by_ωB97M-V_kJ_per_mol": -34.0, "centre": "Si2", "centre's_charge": 1.56, "centre's_neighbours": [{"atoms": "Si2–O5", "group": "OH(Si), which leaves", "length_ang": 4.142, "bond_order": 0, "charge": -0.89, "hydrogen_bonds_accepted": 1}, {"atoms": "Si2–C1", "group": "CH₃", "length_ang": 1.857, "bond_order": 0.85, "charge": -0.91}, {"atoms": "Si2–C3", "group": "CH₃", "length_ang": 1.856, "bond_order": 0.86, "charge": -0.9}, {"atoms": "Si2–C4", "group": "CH₃", "length_ang": 1.857, "bond_order": 0.85, "charge": -0.91}, {"atoms": "Si2–O7", "group": "O(S)", "length_ang": 1.72, "bond_order": 0.63, "charge": -0.94, "hydrogen_bonds_accepted": 0}]}], "barrier": {"at_25_C_kJ_per_mol": {"ωB97M-V": 88.1, "PBE0-D3(BJ)": 98.7, "r²SCAN-D4": 100.4, "LC-ωPBE-D3(BJ)": 92.8, "ωB97M-V in C-PCM": 85.3}, "range_over_the_methods_kJ_per_mol": 15.1, "that_range_as_percent_of_ωB97M-V's_barrier": 17, "by_ωB97M-V_it_runs": "from the separate reactants to saddle 1", "its_parts_by_ωB97M-V_kJ_per_mol": {"energy_in_a_vacuum": -24.9, "the_continuum": 56.9, "zero_point_energy": 5.6, "thermal_enthalpy": 4.2, "minus_T_times_entropy": 46.2}, "the_same_rise_by_the_structures'_B3LYP-D4_kJ_per_mol": 97.0}, "rates": [{"celsius": 25, "barrier_by_ωB97M-V_kJ_per_mol": 88.1, "log10_of_the_rate_per_second_with_1_mol_per_L_of_etchant_with_its_parts_together": {"ωB97M-V": -2.6, "PBE0-D3(BJ)": -4.5, "r²SCAN-D4": -4.8, "LC-ωPBE-D3(BJ)": -3.5, "ωB97M-V in C-PCM": -2.1}}, {"celsius": 80, "barrier_by_ωB97M-V_kJ_per_mol": 97.2, "log10_of_the_rate_per_second_with_1_mol_per_L_of_etchant_with_its_parts_together": {"ωB97M-V": -1.5, "PBE0-D3(BJ)": -3.1, "r²SCAN-D4": -3.3, "LC-ωPBE-D3(BJ)": -2.2, "ωB97M-V in C-PCM": -1.1}}, {"celsius": 160, "barrier_by_ωB97M-V_kJ_per_mol": 110.3, "log10_of_the_rate_per_second_with_1_mol_per_L_of_etchant_with_its_parts_together": {"ωB97M-V": -0.4, "PBE0-D3(BJ)": -1.6, "r²SCAN-D4": -1.8, "LC-ωPBE-D3(BJ)": -0.9, "ωB97M-V in C-PCM": 0.0}}], "net_reaction": {"about": "That bond's reaction with the neutral reagent, between separate molecules in the continuum with no explicit water, each at 1 mol/L but for water, which is pure. Against eight measured equilibria, ωB97M-V's net reactions are 28 kJ/mol (109%) too favourable for the four in which HF replaces a borate's OH, and 6 (47%) off on average for the rest.", "smiles": "C[Si](C)(C)O[SiH3] + O=S(=O)(O)O >> C[Si](C)(C)OS(=O)(=O)O + O[SiH3]", "free_energy_at_25_C_kJ_per_mol": {"ωB97M-V": -4.0, "PBE0-D3(BJ)": -3.1, "r²SCAN-D4": -1.0, "LC-ωPBE-D3(BJ)": -4.8, "CCSD(T)": -2.4, "ωB97M-V in C-PCM": -0.6}, "energy_without_thermal_terms_by_ωB97M-V_kJ_per_mol": -6.0}, "starts_in_the_search": 9522, "series": ["Si–OSiH₃, with OH or CH₃ on the centre, in which what changes is the number of CH₃ groups on the centre", "Si–OSiH₃, with F or CH₃ on the centre, in which what changes is the number of CH₃ groups on the centre", "Si–OSiH₃, with OSiH₃ or CH₃ on the centre, in which what changes is the number of CH₃ groups on the centre", "Si(CH₃)₂R–OSiH₃, in which what changes is the group R on the centre", "Si(CH₃)₃–OSiH₃ with each etchant"], "structures_ang": {"the separate cluster": ["C 0.764 1.252 1.228", "Si 0.421 -0.185 0.090", "C 1.201 -1.754 0.718", "C 0.972 0.202 -1.650", "O -1.230 -0.450 0.065", "Si -2.669 0.259 -0.264", "H 1.847 1.455 1.278", "H 0.409 1.042 2.251", "H 0.264 2.168 0.873", "H 2.298 -1.651 0.758", "H 0.963 -2.605 0.058", "H 0.844 -1.995 1.733", "H 0.472 1.108 -2.032", "H 0.740 -0.631 -2.334", "H 2.061 0.376 -1.682", "H -2.909 1.408 0.646", "H -3.740 -0.747 -0.069", "H -2.708 0.747 -1.667"], "the reactants' complex": ["C 1.716 -1.255 0.292", "Si 0.007 -1.274 1.031", "C -0.314 0.199 2.117", "C -0.327 -2.874 1.921", "O -1.101 -1.158 -0.252", "Si -1.335 -2.029 -1.649", "O -2.813 0.865 -0.209", "S -2.258 2.042 -1.128", "O -1.271 2.771 -0.314", "O -3.436 2.831 -1.424", "O -1.645 1.402 -2.293", "O 2.674 1.978 1.356", "O 1.085 1.088 -2.651", "O 1.304 2.704 -0.699", "H 1.886 -0.332 -0.283", "H 2.476 -1.308 1.089", "H 1.871 -2.116 -0.380", "H -1.336 0.175 2.529", "H -0.186 1.140 1.561", "H 0.395 0.199 2.961", "H 0.359 -2.981 2.779", "H -1.360 -2.907 2.304", "H -0.176 -3.742 1.258", "H -2.681 -1.696 -2.162", "H -1.248 -3.478 -1.347", "H -0.301 -1.677 -2.649", "H -2.151 0.113 -0.158", "H 0.317 2.743 -0.479", "H 3.121 1.132 1.190", "H 2.087 1.800 2.109", "H 0.100 1.088 -2.604", "H 1.352 0.172 -2.472", "H 1.364 2.013 -1.463", "H 1.825 2.375 0.120"], "saddle 1": ["C -0.216 -1.755 -1.473", "Si -0.268 -0.598 -0.010", "C -1.339 0.933 0.008", "C 0.940 -0.914 1.378", "O -1.698 -1.707 0.834", "Si -2.133 -1.837 2.461", "O 0.900 2.894 -1.654", "S 1.314 1.441 -2.108", "O 2.669 1.507 -2.621", "O 0.293 1.050 -3.053", "O 1.289 0.605 -0.864", "O 3.449 1.439 0.824", "O -3.481 -2.555 -0.805", "O 2.564 3.887 0.044", "H -0.308 -2.796 -1.126", "H -1.050 -1.552 -2.163", "H 0.723 -1.656 -2.032", "H -0.800 1.765 0.485", "H -2.284 0.774 0.545", "H -1.579 1.240 -1.021", "H 1.033 -0.031 2.030", "H 1.934 -1.124 0.956", "H 0.664 -1.779 1.999", "H -3.591 -2.079 2.492", "H -1.777 -0.563 3.118", "H -1.398 -2.962 3.077", "H 1.576 3.304 -0.996", "H 2.999 3.087 0.438", "H 3.272 1.197 1.746", "H -4.216 -1.927 -0.902", "H -3.100 -2.635 -1.695", "H -2.401 -2.033 0.162", "H 2.742 0.995 0.312", "H 3.276 4.386 -0.387"], "the products' complex": ["C 2.495 1.951 -0.214", "Si 0.717 1.427 -0.109", "C -0.011 1.019 -1.767", "C -0.318 2.626 0.859", "O -2.549 -0.984 0.716", "Si -3.867 -0.023 0.413", "O 0.698 -0.094 0.695", "S 0.640 -0.501 2.211", "O 1.554 0.351 2.949", "O -0.759 -0.336 2.621", "O 1.046 -1.914 2.191", "O 2.832 -1.782 -1.545", "O 1.038 -3.040 -0.174", "O -1.195 -2.388 -1.165", "H 2.923 2.104 0.789", "H 2.578 2.899 -0.771", "H 3.099 1.193 -0.738", "H -1.051 0.673 -1.665", "H -0.006 1.911 -2.416", "H 0.572 0.229 -2.267", "H 0.095 2.796 1.866", "H -1.355 2.272 0.959", "H -0.338 3.595 0.332", "H -4.629 -0.706 -0.656", "H -3.455 1.327 -0.046", "H -4.704 0.119 1.630", "H -1.921 -0.737 1.443", "H 1.056 -2.644 0.755", "H 3.279 -1.127 -0.984", "H 2.396 -1.255 -2.234", "H 0.114 -2.783 -0.589", "H 1.754 -2.548 -0.714", "H -1.029 -1.764 -1.889", "H -1.699 -1.867 -0.487"]}, "run_times": ["search by a learned potential (OrbMol-v2) plus a model of solvation (34 atoms): 721 s on 32 vCPUs (AMD EPYC).", "convergence of saddles, with the descents to their ends, by B3LYP-D4 in C-PCM water, in PySCF, 3 runs (34 atoms): 2,160 to 2,644 s each on 16 vCPUs (Intel Xeon).", "relaxation of the lowest candidates by B3LYP-D4 in C-PCM water, in PySCF, 2 runs (34 atoms): 790 to 821 s each on 16 vCPUs (AMD EPYC).", "vibrations by B3LYP-D4 in C-PCM water, in PySCF, 3 runs (34 atoms): 1,027 to 1,822 s each on 32 vCPUs (AMD EPYC, Intel Xeon).", "def2-TZVPD single points in PySCF, in four functionals in SMD water, and in ωB97M-V also in C-PCM and a vacuum, 5 runs (34 atoms): 892 to 1,286 s each on 8 vCPUs (AMD EPYC, Intel Xeon).", "search by a learned potential (OrbMol-v2) plus a model of solvation, 3 runs (16 to 19 atoms): 32 to 403 s each on 16 vCPUs (AMD EPYC, Intel Xeon).", "relaxation of the lowest candidates by B3LYP-D4 in C-PCM water, in PySCF, 4 runs (6 to 18 atoms): 17 to 288 s each on 4 vCPUs (AMD EPYC).", "vibrations by B3LYP-D4 in C-PCM water, in PySCF, 3 runs (16 to 19 atoms): 165 to 303 s each on 16 vCPUs (AMD EPYC, Intel Xeon).", "search by a learned potential (OrbMol-v2) plus a model of solvation, 2 runs (6 to 7 atoms): 18 to 141 s each on 4 vCPUs (AMD EPYC).", "vibrations by B3LYP-D4 in C-PCM water, in PySCF, 2 runs (6 to 7 atoms): 21 to 86 s each on 4 vCPUs (AMD EPYC).", "relaxation of the lowest candidates by B3LYP-D4 in C-PCM water, in PySCF (19 atoms): 222 s on 8 vCPUs (Intel Xeon).", "def2-TZVPD single points in PySCF, in four functionals in SMD water, and in ωB97M-V also in C-PCM and a vacuum, 5 runs (6 to 19 atoms): 39 to 492 s each on 4 vCPUs (AMD EPYC)."]}